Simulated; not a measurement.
{"formula": "SnV5(PO4)6", "space_group": "P1", "property": "band gap", "method": {"name": "HSE06, without phonons or spin–orbit coupling", "program": "dft", "known_error": "In our tests on seven magnetic oxides of Ti or V, HSE06's gap was 0.9 to 2.2 eV wider than the measured one."}, "notes": ["HSE06 can hold up moments and open a false gap in a compound that is really a metal, as many with one d electron or a mixed valence are.", "HSE06 with spin–orbit coupling isn't set up here for magnets.", "Spin–orbit coupling, which is left out, may change this gap.", "Coordinates of k are in the reciprocal axes of the conventional cell.", "The remaining notes are on the crystal's structure and ground state.", "r²SCAN+U can choose the wrong magnetic order, or give one to a crystal that really has none.", "With a U, an order of the d orbitals can distort a crystal far more than it really does."], "caution": "The crystal's structure or ground state is in some doubt; see the notes after the results.", "structure": {"cell": {"a": 8.462, "b": 8.473, "c": 8.501, "alpha": 60.76, "beta": 60.96, "gamma": 60.88}, "sites": [["Sn", "1a", 0, 0, 0], ["V", "1a", 0.1476, 0.1465, 0.147], ["V", "1a", 0.2872, 0.2821, 0.288], ["V", "1a", 0.4992, 0.5007, 0.5006], ["V", "1a", 0.6453, 0.6418, 0.644], ["V", "1a", 0.7888, 0.782, 0.7844], ["P", "1a", 0.1006, 0.6821, 0.3943], ["P", "1a", 0.1941, 0.5965, 0.891], ["P", "1a", 0.3971, 0.0987, 0.6852], ["P", "1a", 0.5988, 0.8888, 0.1922], ["P", "1a", 0.6858, 0.3951, 0.0998], ["P", "1a", 0.8894, 0.1886, 0.5959], ["O", "1a", 0.0372, 0.6459, 0.8216], ["O", "1a", 0.0492, 0.203, 0.4005], ["O", "1a", 0.0879, 0.8852, 0.2364], ["O", "1a", 0.1421, 0.5313, 0.3212], ["O", "1a", 0.1615, 0.7495, 0.9595], ["O", "1a", 0.2067, 0.3993, 0.0501], ["O", "1a", 0.2377, 0.0847, 0.887], ["O", "1a", 0.253, 0.6422, 0.4662], ["O", "1a", 0.3213, 0.1405, 0.5359], ["O", "1a", 0.3942, 0.5817, 0.7344], ["O", "1a", 0.4018, 0.0496, 0.2088], ["O", "1a", 0.4641, 0.2536, 0.6469], ["O", "1a", 0.5366, 0.3231, 0.1361], ["O", "1a", 0.5528, 0.8983, 0.7024], ["O", "1a", 0.5806, 0.7303, 0.3916], ["O", "1a", 0.6469, 0.4622, 0.2532], ["O", "1a", 0.6465, 0.8269, 0.0327], ["O", "1a", 0.7065, 0.5521, 0.8985], ["O", "1a", 0.7318, 0.3881, 0.5819], ["O", "1a", 0.7527, 0.9536, 0.1658], ["O", "1a", 0.8235, 0.0307, 0.6413], ["O", "1a", 0.8898, 0.2363, 0.0831], ["O", "1a", 0.8997, 0.699, 0.5488], ["O", "1a", 0.9573, 0.1544, 0.7505]], "relaxed_in": "r²SCAN+U (U = 1 eV on V)", "starting_structure": "a calculated one from the Materials Project"}, "values": {"band_gap_eV": 0.18, "gap_type": "direct", "valence_top_at": "zone-boundary point k = (0, 0.5, 0)", "conduction_bottom_at": "zone-boundary point k = (0, 0.5, 0)", "least_direct_gap_eV": 0.18, "band_gap_with_spin_orbit_eV": null, "sizes_of_the_largest_moments_within_atomic_spheres_μB": {"V": 2.23}}, "ground_state": {"method": "r²SCAN+U", "program": "dft", "energy_above_hull_meV_per_atom": 48, "band_gap_eV": 0.0, "band_gap_with_spin_orbit_eV": 0.0, "magnetic_order": "ferrimagnetic", "kind_of_order_is_decided_in_this_method": false}, "notes_on_the_results": {"notes": ["Both edges belong to the majority spin.", "The remaining notes are on the crystal's structure and ground state.", "The crystal's structure is within 0.1 Å of space group R3.", "The crystal's relaxation began in space group R3 with 36 atoms in the primitive cell, and didn't keep that symmetry.", "The magnetic order is undecided, since the lowest states are too close to rank with confidence.", "The ground state's Fermi level lies about 0.1 eV below a gap of about 1.2 eV, with 1 hole between them for every 36 atoms.", "The crystal comes out as a metal with its U, which suits insulators: a U favours moments, and an order of charges or orbitals that would open a gap can be missed."]}, "run_times": {"this_property": ["HSE06 single point with band energies, 3 runs (36 atoms, 3×3×3 k-mesh, spin-polarised): from 2.8 min (bands at 7 k-points) to 3.9 min (bands at 13 k-points) on 32 vCPUs (AMD EPYC), summing to 10 min.", "PBEsol+U single point, 2 runs (36 atoms, 8 k-points, spin-polarised): 31 to 44 s each on 4 vCPUs (AMD EPYC).", "PBEsol+U search for the lowest filling of the orbitals (36 atoms, 8 k-points, spin-polarised, light settings): 3.7 min on 4 vCPUs (AMD EPYC).", "Together these used 5.9 vCPU-hours."]}}